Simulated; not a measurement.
{"formula": "AgAuSnSe4", "space_group": "Imma", "property": "Mössbauer parameters", "of": {"nucleus": "119Sn"}, "method": {"name": "r²SCAN+rVV10", "program": "dft", "known_error": "In our tests its isomer shifts missed 27 measured ones by 0.12 mm/s on average, and its splittings were typically a quarter off, and too large for tin(II)."}, "notes": ["The parameters are for atoms at rest. Velocities are for the γ ray of 23.87 keV. The splitting has the sign of eQVzz, for the excited level's tabulated quadrupole moment Q of −132 mb (Stone, IAEA, INDC(NDS)-0833, 2021).", "The isomer shift is against CaSnO₃ or SnO₂, from the density at the nucleus by a straight line that is fitted to the measured shifts of 27 sites. How well it ranks similar crystals hasn't been tested.", "Spin–orbit coupling is left out, which can move the gradients at and beside Au and Sn. In our tests it moved some heavy elements' by next to nothing, and Bi's in Bi₂Se₃ by over half."], "values": {"sites": {"Sn": {"isomer_shift_mm_per_s": 1.62, "quadrupole_splitting_mm_per_s": 0.86, "Vzz_1e21_V_per_m2": -10.3, "asymmetry": 0.23, "Vzz_axis": "towards a neighbouring Se"}}}, "structure": {"cell": {"a": 8.148, "b": 8.134, "c": 10.379}, "sites": [["Ag", "4e", 0, 0.25, 0.6116], ["Au", "4a", 0, 0, 0], ["Sn", "4c", 0.25, 0.25, 0.25], ["Se", "8h", 0, 0.019, 0.2462], ["Se", "8i", 0.22, 0.25, -0.0027]], "relaxed_in": "r²SCAN+rVV10", "starting_structure": "a calculated one from the Alexandria database"}, "ground_state": {"method": "r²SCAN+rVV10", "program": "dft", "energy_above_hull_meV_per_atom": 88, "magnetic_order": "none"}, "notes_on_the_results": {"notes": ["By Löwdin's projections, Sn's valence shell holds 1.31 s and 2.04 p electrons, of which the p orbital along the axis of Vzz holds 0.70 electrons, and the two across it 0.67 each on average. These counts move charge from anions to cations, so they compare only between sites with like neighbours, and to about 0.03 electron. In our tests an imbalance of under 0.2 electron followed the gradient poorly. In a few test crystals an s electron was worth about +3.6 mm/s of shift, and a p electron −0.4."]}, "run_times": {"this_property": ["r²SCAN+rVV10 single point with electric field gradients, 2 runs (14 atoms): 12 s (288 k-points) and 15 s (8×8×8 k-mesh) on 16 vCPUs (AMD EPYC).", "r²SCAN+rVV10 single point (14 atoms, 288 k-points): 18 s on 16 vCPUs (Intel Xeon).", "Together these used 12 vCPU-minutes."]}}